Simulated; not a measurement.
{"formula": "Rh5GaB2", "space_group": "Immm", "property": "electric field gradients and quadrupole couplings", "method": {"name": "r²SCAN", "program": "dft", "known_error": "In our tests on 74 crystals, none a known magnet or with a U, 83 quadrupole couplings lay typically 10% from the measured ones, but small ones can be far off, and in four salts with nearly degenerate d orbitals Fe's Mössbauer splittings were mostly 1.6 to 3 times too large."}, "notes": ["The gradients are for atoms at rest. Vzz is the tensor's principal value of largest size. A coupling is the size of eQVzz/h, for the isotope's tabulated quadrupole moment Q (Stone, IAEA, INDC(NDS)-0833, 2021). A site's number counts its element's sites in the structure's order."], "caution": "Some of these results are doubtful; see the notes after them.", "values": {"sites": {"Rh1": {"Vzz_1e21_V_per_m2": -1.99, "asymmetry": 0.74}, "Rh2": {"Vzz_1e21_V_per_m2": -4.47, "asymmetry": 0.99}, "Ga": {"Vzz_1e21_V_per_m2": 5.73, "asymmetry": 0.4, "Vzz_axis": "along a (towards a neighbouring Ga)", "isotope": "69Ga", "quadrupole_coupling_size_MHz": 23.7, "highest_NQR_line_MHz": 12.2}, "B": {"Vzz_1e21_V_per_m2": -0.37, "asymmetry": 0.1, "isotope": "11B", "quadrupole_coupling_size_MHz": 0.36, "highest_NQR_line_MHz": 0.18}}}, "structure": {"cell": {"a": 2.873, "b": 5.535, "c": 12.266}, "sites": [["Rh", "2a", 0, 0, 0], ["Rh", "8l", 0, 0.2531, 0.348], ["Ga", "2d", 0.5, 0, 0.5], ["B", "4i", 0, 0, 0.214]], "relaxed_in": "r²SCAN", "starting_structure": "a calculated one from the Alexandria database"}, "ground_state": {"method": "r²SCAN", "program": "dft", "energy_above_hull_meV_per_atom": 23, "magnetic_order": "antiferromagnetic", "kind_of_order_is_decided_in_this_method": false}, "notes_on_the_results": {"notes": ["The run for the nuclei lost most of the crystal's weak moments, so its values aren't those of the magnetic state.", "By Löwdin's projections, Ga's p orbital along the axis of Vzz holds 0.65 electrons, and the two across it 0.80 each on average. These counts move charge from anions to cations, so they compare only between sites with like neighbours, and to about 0.03 electron. In our tests an imbalance of under 0.2 electron followed the gradient poorly.", "At Rh1, Rh2 and B, a coarser mesh of k-points may change the gradient by up to a quarter, or by 0.04 × 10²¹ V/m² where it is small.", "Where the asymmetry is near 1, Vzz's sign and axis say little.", "The remaining notes are on the crystal's structure and ground state.", "The magnetic order is undecided, since the lowest states are too close to rank with confidence. DFT often gives a metal weak moments that the real one lacks, so this one's may not be real."]}, "run_times": {"this_property": ["r²SCAN single point with electric field gradients, 2 runs (16 atoms, spin-polarised): 57 s (480 k-points) and 1.9 min (1,152 k-points) on 16 vCPUs (AMD EPYC).", "r²SCAN single point (16 atoms, 480 k-points, spin-polarised): 69 s on 16 vCPUs (AMD EPYC).", "Together these used 64 vCPU-minutes."]}}